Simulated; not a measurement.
{"formula": "Rb4Au2ICl", "space_group": "P2/m", "property": "refractive index and optical absorption", "method": {"name": "r²SCAN+rVV10 by independent particles, moved to HSE06's gap, without excitons, local fields, phonons or spin–orbit coupling", "program": "dft", "known_error": "In our tests on 54 crystals with direct gaps over 1.2 eV, it missed the refractive index measured below the gap by 3% on average, while Abbe numbers were about a quarter too high, and absorption near the edge was often only half the measured."}, "notes": ["If p, d or f levels of Au and I form a band edge, spin–orbit coupling mixes them, which can brighten a weak or forbidden transition, though not one that parity forbids, and can shrink the spread between polarisations.", "The onsets share the error of HSE06's gap. In our tests on 150 semiconductors to which it gave 1 to 4 eV, HSE06 missed the measured gap by 0.3 eV on average, and was up to about 1 eV too narrow in ionic ones.", "Coordinates of k are in the reciprocal axes of the conventional cell.", "The remaining notes are on the crystal's structure and ground state.", "In our tests on compounds of Rh, Ir, Pd, Pt or Au with oxygen or a halogen, the gap in r²SCAN+rVV10 was typically 30 to 50% narrower than HSE06's, which may itself be too wide."], "structure": {"cell": {"a": 8.444, "b": 4.863, "c": 8.498, "beta": 109.24}, "sites": [["Rb", "2m", 0.2674, 0, 0.755], ["Rb", "2n", 0.2662, 0.5, 0.2554], ["Au", "1a", 0, 0, 0], ["Au", "1e", 0.5, 0.5, 0], ["I", "1f", 0, 0.5, 0.5], ["Cl", "1g", 0.5, 0, 0.5]], "relaxed_in": "r²SCAN+rVV10", "starting_structure": "a calculated one from the Alexandria database"}, "values": {"refractive_index_at_long_wavelengths": 1.88, "electronic_permittivity": 3.55, "refractive_index_at_589_nm": 1.99, "refractive_index_at_589_nm_by_polarisation": {"perpendicular to the ab plane": 1.96, "along b": 2.0, "along a": 2.0}, "birefringence_at_long_wavelengths": 0.021, "birefringence_at_589_nm": 0.044, "abbe_number": 11, "onset_of_direct_absorption_at_1_per_μm_eV": 3.4, "onset_above_band_gap_eV": 0.12, "onset_of_direct_absorption_at_10_per_μm_eV": 3.61, "direct_absorption_at_589_nm_per_μm": 0, "efficiency_of_an_ideal_solar_cell_0.5_μm_thick_by_direct_absorption_percent": 1.8}, "ground_state": {"method": "r²SCAN+rVV10", "program": "dft", "energy_above_hull_meV_per_atom": 77, "magnetic_order": "none"}, "notes_on_the_results": {"notes": ["Every transition is moved up by 0.24 eV, which makes the least direct gap 3.29 eV, as in HSE06. That is also its band gap, to within 0.02 eV.", "The transition across r²SCAN+rVV10's least direct gap, at the zone-boundary point k = (0.5, 0.5, 0), is weak: its Kane energy 2|p|²/m is 0.66 eV, as a mean over polarisations. The first transition at that point whose mean Kane energy is 1 eV or more lies 0.14 eV higher.", "Some polarisation reaches 1 per μm at 3.32 eV, and at 3.65 eV all of them do, a spread of 0.34 eV. The first polarisation lies at 16° from a and the last perpendicular to the ab plane, 71° apart.", "Up to 10 eV, the mean ε₂, smoothed by 0.1 eV, has peaks of 4.3 at 4.0 eV, 5.6 at 5.0 eV and 2.4 at 9.7 eV."]}, "run_times": {"this_property": ["HSE06 single point (8 atoms, 16 k-points): 14 s on 16 vCPUs (Intel Xeon).", "r²SCAN+rVV10 single point with independent-particle optics (8 atoms, 54 k-points, 105 bands, k·p interpolation between the k-points): 78 s on 4 vCPUs (Intel Xeon).", "r²SCAN+rVV10 single point with independent-particle optics (8 atoms, 54 k-points, 1 k-point for the optics, 22 empty bands): 40 s on 4 vCPUs (Intel Xeon).", "Together these used 12 vCPU-minutes."]}}